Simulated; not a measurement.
{"formula": "TcCl4", "space_group": "Pbca", "property": "phonon spectrum", "method": {"name": "harmonic phonons by finite displacements in r²SCAN+rVV10", "program": "The DFT code for the forces and phonopy 4.13 for the interpolation, with our own scripts for the force constants and sums", "known_error": "In our tests of r²SCAN on magnetic insulators, mostly with a U, the highest optical frequency at Γ, without any longitudinal shift, was typically 1% from the measured one and at worst 35% (17 crystals), and the entropy, which lacks the spins' part, up to 22% too low (4)."}, "notes": ["The force constants are from frozen waves at 8 distinct wavevectors, on a superlattice that is at least 12 Å across.", "Its magnetic state has less symmetry than its space group, as has any distortion that comes with it, which can split modes, and where it makes two kinds of one named point, the softer is listed.", "The LO–TO splitting is from Born charges and ε∞ found by perturbation theory with PBEsol+U, on the crystal as relaxed in PBEsol+U, with a U of 3.5 eV on Tc, so the longitudinal modes and the highest frequency are less sure than the rest.", "The sums over the modes are given whether or not the crystal survives to each temperature, and leave out anharmonicity, thermal expansion and the spins' part.", "An instability between the calculated wavevectors could be missed, as could a weak one to a uniform strain.", "The Debye temperature is that of a Debye spectrum with the same mean frequency, and can lie far from the usual one, which rests on the sound waves.", "The dispersion's lines are in the reciprocal axes of the conventional cell, and run from Γ up to the wave that doubles the primitive cell. A point with * is interpolated, which is least sure for the lowest branches, and can make a real mode imaginary. At ζ = 0 the longitudinal modes have their shift for that direction. The moments make some equivalent directions unlike. Each line is only one of those, and its indices don't say which. Only the lowest and the highest modes are listed, and … stands for the rest.", "Wavevectors q are in the reciprocal axes of the conventional cell.", "The remaining notes are on the crystal's structure and ground state.", "Without a U, the gap in r²SCAN+rVV10 of a compound with moments on an open d shell can be several times too narrow.", "r²SCAN+rVV10 can choose the wrong magnetic order, or give one to a crystal that really has none."], "caution": "Some of these results are doubtful; see the notes after them.", "structure": {"cell": {"a": 6.022, "b": 11.542, "c": 13.978}, "sites": [["Tc", "8c", 0.0962, 0.1284, 0.1782], ["Cl", "8c", 0.0544, 0.7482, 0.4303], ["Cl", "8c", 0.0778, 0.7444, 0.1917], ["Cl", "8c", 0.2294, 0.5122, 0.3084], ["Cl", "8c", 0.2468, 0.0088, 0.0695]], "relaxed_in": "r²SCAN+rVV10", "starting_structure": "a measured one from the Crystallography Open Database"}, "values": {"has_imaginary_modes": false, "highest_frequency_cm-1": 410, "optical_frequencies_at_gamma_cm-1": [24, 31, 35, 37, 37, 37, 38, 49, 50, 54, 55, 56, 56, 78, 79, 81, 86, 88, 91, 95, 97, 101, 101, 102, 103, 104, 106, 108, 110, 111, 111, 114, 115, 124, 126, 126, 127, 127, 128, 128, 128, 148, 148, 148, 150, 154, 156, 156, 159, 159, 159, 163, 164, 165, 166, 167, 167, 169, 173, 173, 173, 173, 174, 174, 175, 176, 176, 176, 177, 233, 233, 234, 234, 234, 234, 234, 235, 250, 250, 251, 251, 264, 264, 264, 266, 295, 295, 299, 300, 301, 303, 303, 304, 305, 311, 311, 311, 311, 313, 313, 314, 382, 383, 384, 384, 385, 388, 390, 392, 393, 394, 394, 397, 398, 402, 402, 410], "frequencies_at_zone_boundary_cm-1": {"q = (0, 0, 1/2)": [15, 15, 23, 23, 33, 33, 37, 37, 38, 38, 42, 42, 54, 54, 57, 57, 79, 79, 82, 82, 94, 94, 95, 95, 99, 99, 102, 102, 106, 106, 107, 107, 114, 114, 114, 114, 125, 125, 127, 127, 128, 128, 128, 128, 148, 148, 149, 149, 155, 155, 158, 158, 159, 159, 164, 164, 166, 166, 166, 166, 171, 171, 173, 173, 174, 174, 175, 175, 176, 176, 176, 176, 233, 233, 234, 234, 234, 234, 235, 235, 250, 250, 251, 251, 264, 264, 267, 267, 295, 295, 300, 300, 303, 303, 304, 304, 311, 311, 311, 311, 312, 312, 313, 313, 383, 383, 385, 385, 387, 387, 389, 389, 394, 394, 398, 398, 403, 403, 409, 409], "q = (0, 1/2, 0)": [20, 20, 23, 23, 36, 36, 39, 39, 41, 42, 44, 44, 47, 47, 54, 54, 78, 79, 84, 84, 88, 88, 98, 98, 99, 99, 104, 104, 105, 105, 109, 110, 111, 111, 114, 115, 125, 125, 126, 126, 127, 127, 129, 129, 148, 148, 149, 149, 156, 156, 158, 158, 160, 160, 162, 162, 166, 166, 166, 167, 171, 171, 173, 173, 174, 174, 175, 175, 175, 176, 176, 176, 234, 234, 234, 234, 234, 234, 234, 234, 250, 250, 251, 251, 264, 264, 265, 265, 296, 296, 297, 297, 302, 302, 307, 307, 308, 308, 310, 310, 313, 313, 314, 314, 384, 384, 385, 385, 386, 386, 393, 393, 396, 396, 398, 398, 403, 403, 404, 404], "q = (0, 1/2, 1/2)": [29, 29, 29, 29, 33, 33, 34, 34, 43, 43, 43, 43, 48, 48, 49, 49, 80, 80, 80, 80, 95, 95, 95, 95, 100, 100, 101, 101, 106, 106, 107, 107, 113, 113, 114, 114, 126, 126, 126, 126, 128, 128, 128, 128, 148, 148, 148, 148, 157, 157, 157, 157, 161, 161, 161, 161, 166, 166, 166, 166, 172, 172, 172, 172, 175, 175, 175, 175, 175, 175, 176, 176, 234, 234, 234, 234, 234, 234, 234, 234, 250, 250, 251, 251, 265, 265, 265, 265, 297, 297, 297, 297, 305, 305, 305, 305, 309, 309, 309, 309, 313, 313, 314, 314, 384, 384, 384, 384, 389, 389, 390, 390, 396, 396, 396, 396, 404, 404, 405, 405], "q = (1/2, 0, 0)": [47, 48, 50, 50, 50, 50, 51, 51, 57, 57, 57, 57, 62, 62, 63, 63, 81, 81, 81, 81, 83, 83, 87, 88, 93, 94, 98, 99, 106, 106, 110, 111, 121, 122, 123, 123, 123, 124, 124, 125, 132, 132, 133, 133, 135, 136, 136, 136, 147, 147, 147, 147, 150, 150, 150, 151, 165, 165, 166, 166, 169, 169, 170, 170, 176, 178, 178, 179, 180, 181, 183, 183, 240, 241, 241, 241, 242, 242, 243, 243, 254, 255, 255, 256, 259, 260, 261, 261, 298, 298, 298, 299, 300, 300, 301, 302, 311, 311, 313, 313, 319, 320, 322, 323, 380, 381, 384, 384, 390, 390, 392, 392, 393, 393, 395, 395, 397, 397, 401, 401], "q = (1/2, 1/2, 1/2)": [48, 48, 48, 48, 55, 55, 56, 56, 56, 56, 56, 56, 59, 59, 59, 59, 82, 82, 82, 82, 84, 84, 84, 84, 96, 96, 96, 96, 108, 108, 108, 108, 123, 123, 123, 123, 124, 124, 124, 124, 133, 133, 133, 133, 136, 136, 136, 136, 148, 148, 149, 149, 149, 149, 149, 149, 167, 167, 167, 167, 168, 168, 168, 168, 178, 178, 178, 178, 181, 181, 182, 182, 241, 241, 241, 241, 242, 242, 242, 242, 257, 257, 257, 257, 258, 258, 258, 258, 298, 298, 298, 298, 301, 301, 301, 301, 315, 315, 315, 315, 317, 317, 317, 317, 385, 385, 386, 386, 386, 386, 387, 387, 396, 396, 396, 396, 398, 398, 398, 398], "q = (1/2, 0, 1/2)": [48, 48, 49, 49, 51, 51, 51, 51, 57, 57, 58, 58, 63, 63, 63, 63, 81, 81, 81, 81, 85, 85, 86, 86, 95, 95, 96, 96, 107, 107, 109, 109, 122, 122, 122, 122, 124, 124, 125, 125, 132, 132, 133, 133, 136, 136, 136, 136, 147, 147, 147, 147, 150, 150, 151, 151, 166, 166, 166, 166, 170, 170, 170, 170, 177, 177, 179, 179, 181, 181, 183, 183, 240, 240, 241, 241, 242, 242, 243, 243, 255, 255, 255, 255, 260, 260, 260, 260, 298, 298, 298, 298, 301, 301, 302, 302, 311, 311, 313, 313, 321, 321, 322, 322, 382, 382, 383, 383, 389, 389, 390, 390, 394, 394, 394, 394, 399, 399, 400, 400], "q = (1/2, 1/2, 0)": [49, 49, 49, 49, 54, 54, 54, 54, 57, 57, 58, 58, 58, 58, 58, 59, 81, 81, 82, 82, 83, 84, 84, 85, 95, 95, 98, 98, 107, 107, 111, 111, 122, 122, 122, 122, 124, 124, 124, 125, 132, 133, 133, 133, 135, 135, 135, 136, 148, 148, 148, 149, 149, 149, 150, 150, 167, 167, 167, 167, 168, 168, 169, 169, 178, 178, 179, 179, 181, 181, 182, 182, 241, 241, 241, 241, 242, 242, 243, 243, 256, 256, 257, 257, 258, 258, 258, 259, 298, 298, 299, 299, 300, 300, 301, 302, 315, 315, 316, 316, 317, 317, 318, 318, 384, 384, 384, 384, 390, 390, 390, 390, 394, 394, 394, 394, 398, 398, 399, 399]}, "dispersion_cm-1": {"(ζ, 0, 0)": {"ζ = 0": [0, 0, 0, 24, 31, 35, 37, 37, 37, 38, 49, 50, 54, 55, 56, 56, 78, 79, 82, "…", 397, 398, 402, 408, 410], "ζ = 1/4*": [26, 28, 33, 39, 40, 45, 45, 50, 53, 53, 55, 57, 60, 61, 62, "…", 396, 398, 399, 404, 406], "ζ = 1/2": [47, 48, 50, 50, 50, 50, 51, 51, 57, 57, 57, 57, 62, 63, 63, 63, 81, 81, "…", 395, 397, 397, 401, 401]}, "(0, ζ, 0)": {"ζ = 0": [0, 0, 0, 24, 31, 35, 37, 37, 37, 38, 49, 50, 54, 55, 56, 56, 79, 79, 81, "…", 398, 401, 402, 402, 410], "ζ = 1/4*": [10, 12, 20, 30, 30, 32, 34, 36, 40, 43, 49, 49, 51, 51, 52, "…", 398, 400, 402, 403, 408], "ζ = 1/2": [20, 20, 23, 23, 36, 36, 39, 39, 41, 41, 44, 44, 47, 47, 54, 54, 79, 79, 84, 84, "…", 393, 396, 396, 398, 398, 403, 403, 404, 404]}, "(0, 0, ζ)": {"ζ = 0": [0, 0, 0, 24, 31, 35, 37, 37, 37, 38, 49, 50, 54, 55, 56, 56, 78, 79, 81, "…", 398, 402, 402, 408, 410], "ζ = 1/4*": [8, 12, 18, 21, 31, 35, 37, 37, 37, 38, 45, 47, 54, 55, 56, "…", 398, 403, 403, 408, 410], "ζ = 1/2": [15, 15, 23, 23, 33, 33, 37, 37, 38, 38, 42, 42, 54, 54, 57, 57, 79, 79, 82, 82, 94, 94, 95, 95, 99, 99, 102, 102, 106, 106, "…", 389, 389, 394, 394, 398, 398, 403, 403, 409, 409]}}, "density_of_states": {"bin_width_cm-1": 25, "percent_of_modes": [1, 7, 6, 9, 9, 10, 12, 6, 0, 7, 7, 3, 10, 0, 0, 11, 2]}, "mean_frequency_cm-1": 196, "mean_frequency_by_element_cm-1": {"Tc": 192, "Cl": 197}, "debye_temperature_of_the_mean_frequency_K": 375, "widest_gap_cm-1": 50, "branch_groups": [{"branches": 16, "range_cm-1": [0, 65], "kinetic_energy_percent": {"Cl": 67, "Tc": 33}}, {"branches": 56, "range_cm-1": [72, 183], "kinetic_energy_percent": {"Cl": 82, "Tc": 18}}, {"branches": 16, "range_cm-1": [233, 267], "kinetic_energy_percent": {"Cl": 92}}, {"branches": 16, "range_cm-1": [294, 342], "kinetic_energy_percent": {"Cl": 80, "Tc": 20}}, {"branches": 16, "range_cm-1": [380, 410], "kinetic_energy_percent": {"Cl": 73, "Tc": 27}}], "zero_point_energy_meV_per_atom": 36.4, "vibrational_free_energy_meV_per_atom": {"50 K": 36, "100 K": 32, "200 K": 13, "298 K": -16, "600 K": -146, "1000 K": -378}, "vibrational_entropy_J_per_K_mol_atoms": {"50 K": 4.3, "100 K": 11.6, "200 K": 23.8, "298 K": 32.5, "600 K": 49.1, "1000 K": 61.6}, "isochoric_heat_capacity_J_per_K_mol_atoms": {"50 K": 7.1, "100 K": 14.2, "200 K": 20.6, "298 K": 22.7, "600 K": 24.4, "1000 K": 24.7}, "isochoric_specific_heat_at_298_K_J_per_g_K": 0.474, "mean_on_site_force_constant_N_per_m": {"Tc": 303, "Cl": 105}, "rms_displacement_along_one_axis_at_298_K_Å": {"Tc": 0.116, "Cl": 0.147}, "rms_displacement_along_one_axis_at_0_K_Å": {"Tc": 0.041, "Cl": 0.061}, "rms_displacement_by_axis_at_298_K_Å": {"Tc": {"a": 0.102, "b": 0.126, "c": 0.119}, "Cl": {"a": 0.136, "b": 0.155, "c": 0.149}}}, "ground_state": {"method": "r²SCAN+rVV10", "program": "dft", "energy_above_hull_meV_per_atom": 0, "magnetic_order": "antiferromagnetic"}, "notes_on_the_results": {"notes": ["The optical frequencies at Γ are without the shift of the longitudinal modes, which takes none above the highest.", "The zone's boundary is listed only where a wave doubles the cell. The softest mode there has 60% of its kinetic energy on Cl and 40% on Tc, and moves the atoms mostly along b.", "The displacements are rough, since they rest on long waves that slide layers, chains or molecules past one another.", "The forces are those of its calculated antiferromagnetic order at 0 K."]}, "run_times": {"this_property": ["r²SCAN+rVV10 single point, 544 runs (spin-polarised): from 76 s (80 atoms, 16 k-points) to 23 min (160 atoms, 8 k-points) on 16 vCPUs, summing to 37 h.", "PBEsol+U single point (80 atoms, 6 k-points, spin-polarised): 35 s on 16 vCPUs (AMD EPYC).", "PBEsol+U relaxation, 2 runs (80 atoms, spin-polarised): 93 s (3×3×3 k-mesh, 2 steps) and 2.7 min (6 k-points, 10 steps) on 16 vCPUs.", "PBEsol+U single point with band energies, 2 runs (80 atoms, 3×3×3 k-mesh, spin-polarised): 6.1 min (bands at 32 k-points) and 6.6 min (bands at 18 k-points) on 16 vCPUs (Intel Xeon).", "PBEsol+U DFPT permittivity and Born charges with their ground state (80 atoms, 12 k-points, further k-points of its own for the field's response, spin-polarised): 6.1 min on 16 vCPUs (AMD EPYC).", "phonopy, phonon spectrum and thermal properties from given force constants (40 atoms): 12 s on 4 vCPUs (AMD EPYC).", "phonopy, phonon density of states from given force constants (40 atoms): 4 s on 4 vCPUs (AMD EPYC).", "phonopy, phonon dispersion from given force constants (40 atoms): 2 s on 4 vCPUs (AMD EPYC).", "Together these used 593 vCPU-hours."]}}